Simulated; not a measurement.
{"formula": "Zr6Pd2O", "space_group": "P2_1/c", "property": "plasma frequency and Fermi velocity", "method": {"name": "r²SCAN", "program": "The DFT code and BoltzTraP2 26.3.1", "known_error": "In our tests on 28 metals, its plasma frequencies missed the measured ones by 13% in the median and were mostly too high, most of all in the magnets Fe and FeSn, at 1.7 and 2.6 times the measured."}, "notes": ["BoltzTraP2 interpolated the bands from 3392 irreducible k-points. The sums over the Fermi surface are at 300 K, without spin–orbit coupling. The plasma frequency is Drude's, unscreened. All electrons are taken to have one mean free path λ, which isn't calculated. Correlations that make electrons heavier are left out."], "structure": {"cell": {"a": 5.816, "b": 6.33, "c": 10.881, "beta": 119.75}, "sites": [["Zr", "4e", 0.091, 0.0249, 0.2421], ["Zr", "4e", 0.2047, 0.6848, 0.0473], ["Zr", "4e", 0.3798, 0.1911, 0.0458], ["Pd", "4e", 0.3552, 0.1088, 0.7546], ["O", "2a", 0, 0, 0]], "relaxed_in": "r²SCAN", "starting_structure": "a calculated one from the Alexandria database"}, "values": {"plasma_frequency_eV": 1.34, "rms_fermi_velocity_1e5_m_per_s": 1.43, "resistivity_times_mean_free_path_1e-16_ohm_m2": 44.0, "lowest_plasma_frequency_eV": 1.15, "highest_plasma_frequency_eV": 1.5, "resistivity_times_mean_free_path_along_best_axis_1e-16_ohm_m2": 36.0, "resistivity_times_mean_free_path_along_worst_axis_1e-16_ohm_m2": 53.8}, "ground_state": {"method": "r²SCAN", "program": "dft", "energy_above_hull_meV_per_atom": 76, "magnetic_order": "none"}, "notes_on_the_results": {"notes": ["The plasma frequency is 1.50 eV at 14° from a, 1.35 along b and 1.15 at 14° from the normal to the ab plane, with a root mean square of 1.34. On their own k-mesh, these sums have 0.65 states per eV and atom at the Fermi level.", "The resistivity times λ is 36.0 × 10⁻¹⁶ Ω m² at 14° from a, 45.7 along b and 53.8 at 14° from the normal to the ab plane, with a harmonic mean of 44.0."]}, "run_times": {"this_property": ["r²SCAN single point with band energies, 13 runs (18 atoms, 120 k-points): from 29 s (bands at 320 k-points) to 2.6 min (bands at 848 k-points) on 16 vCPUs, summing to 16 min.", "BoltzTraP2, band interpolation and Boltzmann transport, 4 runs (18 atoms, 11 bands): from 3 s (73 irreducible k-points) to 10 s (1,216 irreducible k-points) on 4 vCPUs (AMD EPYC), summing to 21 s.", "BoltzTraP2, band interpolation and Boltzmann transport (18 atoms, 11 bands, 3,392 irreducible k-points): 26 s on 32 vCPUs (AMD EPYC).", "Together these used 4.6 vCPU-hours."]}}